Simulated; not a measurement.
{"formula": "FeNi6Zn5", "space_group": "Cmmm", "property": "orbital make-up of the electronic states", "method": {"name": "r²SCAN, with Löwdin's projections of the states", "program": "our DFT code", "known_error": "In our tests on 61 crystals, our DFT code and VASP agreed within 0.05 eV on a centre and 1 point on a share nine times in ten, but another choice of orbitals often changes a share by 10 to 60% of itself, and typically moves a centre by 0.1 eV, or by 0.3 for an early metal's d and 0.7 for a metal's p."}, "notes": ["Our DFT code projects the states on free atoms' orbitals, made orthogonal by Löwdin's method, and our own script averages over energy, so counts and shares are approximate.", "A shell's centre is the mean energy of the middle 80% of its filled states, over all its element's atoms, and its marks are the means around their 10% and 90% points. Its count includes its share of the bonds, so a formally empty shell has one too.", "In our tests against measurement (in arXiv:1505.05245 and arXiv:2007.11150), r²SCAN put the d states of Zn and Cd 1.6 to 3.2 eV too high.", "Energies are from the Fermi level, and states are counted down to −12 eV, or −17 for Zn 3d. A shell may have gaps between its marks, so its centre is a mean and needn't be a level. Weight in a distant band can pull a mark far out, and the centre too.", "Densities of states are of both spins, and are converged to about 5%, except beside narrow peaks and in dips. Those at the Fermi level are averaged over about 0.1 eV, so beside a steep edge they take in its tail.", "The rest of the states lies in shells that aren't named, such as most elements' outer s, or in no orbital, as between the atoms. Most metals' empty p shells aren't projected on, so their neighbours' counts and shares take in part of that weight.", "The remaining notes are on the crystal's structure and ground state.", "r²SCAN puts the magnetic metals Cr, Fe and Co too low in energy beside many of their compounds, so one that has been made can seem unstable, most of all where that element is among its competing phases.", "r²SCAN can give a metal moments that are too large, or that the real one lacks, and can choose the wrong order."], "caution": "The crystal's structure or ground state is in some doubt; see the notes after the results.", "values": {"filled_shells": {"Fe 3d": {"electrons_per_atom": 6.6, "centre_eV": -3.56, "lower_mark_eV": -5.1, "upper_mark_eV": -1.3}, "Ni 3d": {"electrons_per_atom": 9.0, "centre_eV": -1.9, "lower_mark_eV": -3.5, "upper_mark_eV": -0.9}, "Zn 3d": {"electrons_per_atom": 10.0, "centre_eV": -7.46, "lower_mark_eV": -7.9, "upper_mark_eV": -6.8}}, "states_at_the_fermi_level_per_eV_per_atom": 0.35, "mean_states_per_eV_per_atom_in_ranges_from_the_fermi_level": {"−1.5 to 0 eV": 1.3, "−0.3 to 0 eV": 0.41, "0 to 0.3 eV": 0.37, "0 to 1.5 eV": 0.47}, "shares_at_the_fermi_level_percent": {"Ni 3d": 50, "Fe 3d": 16, "Zn 3d": 1, "the rest": 33}, "states_at_the_fermi_level_per_eV_per_atom_of_its_element": {"Fe 3d": 0.67, "Ni 3d": 0.35, "Zn 3d": 0.01}}, "structure": {"cell": {"a": 3.79, "b": 11.356, "c": 6.434}, "sites": [["Fe", "2a", 0, 0, 0], ["Ni", "4l", 0, 0.5, 0.2445], ["Ni", "8n", 0, 0.1655, 0.2484], ["Zn", "2d", 0, 0, 0.5], ["Zn", "4i", 0, 0.3331, 0], ["Zn", "4j", 0, 0.334, 0.5]], "relaxed_in": "r²SCAN", "starting_structure": "a calculated one from the Alexandria database"}, "ground_state": {"method": "r²SCAN", "program": "our DFT code", "energy_above_hull_meV_per_atom": 20, "magnetic_order": "antiferromagnetic"}, "notes_on_the_results": {"notes": ["Within 1.5 eV of the Fermi level the density of states, per eV and atom and averaged over about 0.1 eV, is highest (2.71) at −1.35 eV. It stays above half of that from −2.73 to −0.93 eV, which reaches beyond those 1.5 eV. Within 1.5 eV of the Fermi level it is lowest (0.33) at +1.45 eV.", "The remaining notes are on the crystal's structure and ground state.", "The crystal's relaxation moved far from the starting structure."]}, "run_times": {"this_property": ["Our DFT code, r²SCAN single point with density of states (24 atoms, 10×10×10 k-mesh, 18×18×18 k-mesh for the density of states, spin-polarised): 9.2 min on 16 vCPUs (AMD EPYC)."]}}